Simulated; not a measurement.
{"formula": "RbBaScSi3O9", "space_group": "P2_1/c", "property": "point defect", "of": {"defect": "Al on Si's site", "site": ["Si", "4e", 0.2503, 0.7465, 0.816]}, "method": {"name": "DD-RSH-CAM supercell at one k-point, with the atoms held where r²SCAN left them after a search in PBEsol, and corrected for its size", "program": "VASP 6.6.1, with our DFT code for the band gap and the permittivities, and pydefect 0.10.1 for the correction", "known_error": "Four deep acceptors' levels were 0.4 to 1.2 eV deeper than measured."}, "notes": ["Charges from +1 to −1 were calculated, in a supercell of 120 atoms whose images lie 12.4 Å apart. There, at one mean-value k-point, away from Γ, VASP relaxed twelve defect structures with PBEsol, and then, with r²SCAN, the best at each charge that the defect held. A relaxation stops, often at its first step in the second functional, once it is predicted to gain under 4 meV more in the first or 8 meV in the second, and that gain is counted. One that runs out of steps may have up to 50 meV left. The size correction (after Kumagai and Oba) uses a static permittivity of 8.5 to 10.1 by axis. Of three sites it is on the one that is lowest at a charge of −1, by 0.03 and 0.09 eV in PBEsol. Its other charges were started only there, and on another site its levels may differ.", "Only the nearest neighbours are listed, so longer bonds may be left out.", "In our tests on nine oxides of Zn, Cd or main-group metals, DD-RSH-CAM's gap was always wider than the measured one, by 0.7 eV on average. So this gap may be too wide, and levels may lie nearer one edge or both than is given.", "The remaining notes are on the crystal's structure and ground state.", "The gap in r²SCAN is typically 20 to 30% too narrow, by our tests."], "caution": "Some of these results are doubtful; see the notes after them.", "values": {"host_band_gap_eV": 8.72, "stable_charges": [0, -1], "further_charges_may_be_stable": true, "transition_levels": [{"charges": "0/-1", "above_valence_band_eV": 2.96, "below_conduction_band_eV": 5.76}]}, "structure": {"cell": {"a": 6.97, "b": 10.226, "c": 13.758, "beta": 120.36}, "sites": [["Rb", "4e", 0.1648, 0.0537, 0.4207], ["Ba", "4e", 0.1711, 0.0588, 0.9122], ["Sc", "4e", 0.4777, 0.5039, 0.7343], ["Si", "4e", 0.1155, 0.2482, 0.6229], ["Si", "4e", 0.2503, 0.7465, 0.816], ["Si", "4e", 0.3698, 0.7357, 0.058], ["O", "4e", 0.0092, 0.2478, 0.2067], ["O", "4e", 0.0998, 0.7149, 0.0048], ["O", "4e", 0.1939, 0.1072, 0.1107], ["O", "4e", 0.2408, 0.6297, 0.7364], ["O", "4e", 0.2793, 0.1275, 0.6536], ["O", "4e", 0.3014, 0.6069, 0.295], ["O", "4e", 0.4097, 0.706, 0.9498], ["O", "4e", 0.44, 0.6132, 0.5899], ["O", "4e", 0.4945, 0.1252, 0.352]], "relaxed_in": "r²SCAN", "starting_structure": "a measured one from the Crystallography Open Database"}, "ground_state": {"method": "r²SCAN", "program": "our DFT code", "energy_above_hull_meV_per_atom": 0, "magnetic_order": "none"}, "notes_on_the_results": {"notes": ["VASP then ran DD-RSH-CAM on three of the defect's structures and on the perfect cell, with the atoms held. Those are the states that were stable in r²SCAN or might become so, and the hybrid hasn't tested any other charge. The valence-band top is the perfect cell's highest level, moved by r²SCAN's step from its k-point to the true top, and the gap of 8.7 eV is DD-RSH-CAM's by our DFT code. DD-RSH-CAM's share of exact exchange falls from 100% at short range to 34% at long range, which is the inverse of the crystal's electronic permittivity, and is half way between at 0.3 Å.", "As the Fermi level rises through the gap, the defect's charge goes from 0 to −1. (0/−1) lies 2.96 eV above the valence-band top and 5.76 eV below the conduction-band bottom. No positive state was found to be stable in the gap (but no starting structure put a second hole into the first one's distortion).", "Counting from the valence-band top, the study from r²SCAN's energies, in HSE06's gap of 6.5 eV, has (0/−1) at 1.87 eV. That puts (0/−1) 4.63 eV below HSE06's conduction-band bottom. That study's energy at a charge of 0 isn't plain r²SCAN's, whose self-interaction tends to spread a carrier. The trapped hole's energy is taken from its orbital, as calculated in the same structure without that carrier.", "At a charge of −1, it has 4 O at 1.71 to 1.79 Å, where Si had 4 O at 1.60 to 1.67 Å. At a charge of 0, with one unpaired electron and 79% of the atoms' spin on one O, it has 4 O at 1.70 to 1.80 Å, where Si had 4 O at 1.60 to 1.67 Å.", "At a charge of 0, DD-RSH-CAM leaves a force of 1.1 eV/Å, net of any in the perfect cell, on an atom, so that state might gain up to some tenths of an eV by relaxing. With self-interaction taken out, the study in r²SCAN traps a hole 1.87 eV from the valence-band top, at a charge of 0. Methods can differ by half an eV or more on such a carrier, even on one structure."]}, "run_times": {"this_property": ["Our DFT code, r²SCAN DFPT permittivity and Born charges with their ground state (60 atoms, 12 k-points, further k-points of its own for the field's response): 25 s on 16 vCPUs (AMD EPYC).", "Our DFT code, RPA@r²SCAN dielectric matrix at one q-point with its ground state (60 atoms, 2 k-points, 3,530 empty bands, 100 eV screening cutoff): 7.5 min on 16 vCPUs (AMD EPYC).", "Our DFT code, DD-RSH-CAM single point (60 atoms, 8 k-points): 4.3 min on 32 vCPUs (Intel Xeon).", "Our DFT code, DD-RSH-CAM's screened stand-in single point with band energies (60 atoms, 8 k-points, bands at 1 k-point): 3.8 min on 32 vCPUs (Intel Xeon).", "Our DFT code, r²SCAN single point (60 atoms, 12 k-points): 15 s on 16 vCPUs (Intel Xeon).", "Our DFT code, HSE06 single point with band energies (60 atoms, 8 k-points, bands at 1 k-point): 5.2 min on 32 vCPUs (Intel Xeon).", "Our DFT code, r²SCAN single point with band energies (60 atoms, 36 k-points, bands at 4 k-points): 16 s on 16 vCPUs (AMD EPYC).", "Our DFT code, r²SCAN DFPT Γ-point phonons, permittivity and Born charges with their ground state (60 atoms, 12 k-points, further k-points of its own for the field's response): 4.9 min on 16 vCPUs (Intel Xeon).", "pydefect, finite-size charge corrections, 21 runs: 2 to 3 s each on 4 vCPUs, summing to 48 s.", "Its runs, timed or not, include those on the perfect crystal, and the semilocal search for the defect's structures."]}}